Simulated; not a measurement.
{"formula": "LaSb5O12", "space_group": "R-3m", "property": "surface energy and band edges", "of": {"face": "(1 0 -1 4)", "termination": "half a plane of Sb, with SbO at 0.37 Å beneath it as cut"}, "method": {"name": "r²SCAN on a slab, with HSE06 for the band edges that are marked so", "program": "dft", "known_error": "In our tests on ten faces, ionisation energies were on average 0.4 eV off in HSE06 and 0.8 in r²SCAN, and up to 1.1 and 1.7 too low (MgO), and seven faces' affinities 0.3 and 0.4 eV off on average, and up to 0.9 and 1.2; the surface energy is untested."}, "notes": ["The band edges are the crystal's own, and leave out the face's states in the gap.", "The cut leaves half of one plane on each side, and a face that ends in a whole plane can have very different values.", "The cut breaks 8.1 La–O (2.68 to 2.72 Å) and 8.1 Sb–O (1.98 Å) bonds per nm², for the two new faces together.", "The slab is bare and stoichiometric. A learned potential (PET-OMat) chose its cut and starting positions, from which r²SCAN relaxed it, with its middle held. A reconstruction may have been missed.", "The values leave out spin–orbit coupling.", "The remaining notes are on the crystal's structure and ground state.", "The gap in r²SCAN is typically 20 to 30% too narrow, by our tests."], "caution": "Some of these results are doubtful; see the notes after them.", "structure": {"cell": {"a": 7.306, "c": 16.551}, "sites": [["La", "3a", 0, 0, 0], ["Sb", "6c", 0, 0, 0.3476], ["Sb", "9d", 0.5, 0, 0.5], ["O", "18h", 0.1247, 0.8753, 0.1338], ["O", "18h", 0.1316, 0.8684, 0.7167]], "relaxed_in": "r²SCAN", "starting_structure": "a measured one from the Crystallography Open Database", "slab": {"atoms": 90, "thickness_A": 17.3, "surface_cell": {"a": 7.31, "b": 10.08, "gamma": 90.0}}}, "values": {"surface_energy_J_per_m2": 1.14, "ionisation_energy_eV": 6.89, "electron_affinity_eV": 2.98, "ionisation_energy_hse06_eV": 7.38, "electron_affinity_hse06_eV": 2.67, "gap_at_face_eV": 2.43, "filled_surface_states_above_valence_top_eV": 0.42, "empty_surface_states_below_conduction_bottom_eV": 1.06, "tensile_surface_stress_averaged_over_directions_N_per_m": 0.7, "outer_atoms_move_out_from_slab_middle_A": {"Sb": -0.45}}, "ground_state": {"method": "r²SCAN", "program": "dft", "energy_above_hull_meV_per_atom": 0, "magnetic_order": "none"}, "notes_on_the_results": {"notes": ["Relaxing forms new Sb–O bonds of 1.93 Å in place of severed ones.", "It moves O atoms by up to 1.8 Å, so the values are of a face that has rearranged, and may no longer end as it was cut.", "Another cut of this face, which the learned potential puts about as low or lower, wasn't calculated to the end or failed a check."]}, "run_times": {"this_property": ["The learned potential PET-OMat, first guess at the structure, which DFT may not use (18 atoms): 9 s on 4 vCPUs (Intel Xeon).", "The learned potential PET-OMat, screening and relaxations of candidate slabs, 4 runs (at most 128 atoms): from 3.0 min (1 face) to 7.3 min (12 faces) on 16 vCPUs, summing to 18 min.", "r²SCAN single point, 18 runs: from 10 s (36 atoms, 30 k-points) to 5.2 min (90 atoms, 48 k-points, cell with vacuum) on 16 vCPUs (AMD EPYC), summing to 18 min.", "r²SCAN single point, 6 runs: from 13 s (18 atoms, 45 k-points) to 2.2 min (54 atoms, 9 k-points, cell with vacuum) on 4 vCPUs (AMD EPYC), summing to 4.2 min.", "r²SCAN relaxation in a fixed cell, 6 runs (cell with vacuum): from 46 s (54 atoms, 6 k-points, 7 steps) to 2.4 min (108 atoms, 6 k-points, 6 steps) on 16 vCPUs (AMD EPYC), summing to 8.9 min.", "r²SCAN single point with band energies, 3 runs (cell with vacuum): from 97 s (72 atoms, 9 k-points, bands at 20 k-points) to 2.7 min (108 atoms, 6 k-points, bands at 14 k-points) on 16 vCPUs (AMD EPYC), summing to 6.0 min.", "r²SCAN single point with band energies (18 atoms, 3×3×3 k-mesh, bands at 1 k-point): 9 s on 4 vCPUs (AMD EPYC).", "HSE06 single point with band energies (18 atoms, 3×3×3 k-mesh, bands at 5 k-points): 26 s on 16 vCPUs (AMD EPYC).", "HSE06 single point, 3 runs (cell with vacuum): from 19 min (72 atoms, 2 k-points) to 76 min (54 atoms, 4 k-points) on 16 vCPUs (AMD EPYC), summing to 1.9 h.", "Together these used 44 vCPU-hours.", "These runs were for 6 cuts of its faces together."]}}